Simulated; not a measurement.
{"formula": "Mg2Si2As3P", "space_group": "C2", "property": "electronic permittivity and Born charges", "method": {"name": "HSE06 perturbation theory, with the ions held, on the structure from r²SCAN", "program": "dft", "known_error": "In our tests of HSE06 on 19 crystals without moments, the electronic permittivity was typically 2% from the measured one, and at worst 35% too low."}, "notes": ["The indices and the reflectance, at normal incidence, hold well below the gap and above the vibrations, and the polarisability is by Clausius and Mossotti's relation. A single permittivity is a mean over directions, and the single index and the reflectance follow from the mean electronic permittivity. The principal indices are listed lowest first, and the birefringence is their spread.", "Tensors have x along a and y in the plane of a and b, and a Born tensor is that of the atom at its site's listed position, with a row for each direction of the field. An element's sites are numbered in the structure's order.", "The structure's stability wasn't tested in HSE06.", "The remaining notes are on the crystal's structure and ground state.", "The gap in r²SCAN is typically 20 to 30% too narrow, by our tests."], "structure": {"cell": {"a": 12.021, "b": 5.885, "c": 5.848, "beta": 118.53}, "sites": [["Mg", "4c", 0.1212, 0, 0.8647], ["Si", "4c", 0.123, 0.4879, 0.3785], ["As", "2a", 0, 0.7033, 0], ["As", "4c", 0.2501, 0.741, 0.715], ["P", "2b", 0, 0.2852, 0.5]], "relaxed_in": "r²SCAN", "starting_structure": "a calculated one from the Open Quantum Materials Database"}, "values": {"electronic_permittivity": 8.22, "refractive_index": 2.87, "principal_refractive_indices": [2.849, 2.849, 2.906], "birefringence": 0.057, "reflectance_below_the_gap": 0.233, "electronic_polarisability_Å3_per_formula_unit": 30.7, "electronic_permittivity_tensor": [[8.35, 0, 0.15], [0, 8.11, 0], [0.15, 0, 8.21]], "born_charges_e": [{"site": "Mg", "mean": 1.95, "tensor": [[1.76, -0.07, -0.19], [0.1, 2.12, -0.17], [-0.2, 0.17, 1.98]]}, {"site": "Si", "mean": 2.1, "tensor": [[2.17, 0.25, 0.12], [-0.2, 2.04, 0.39], [0.06, -0.46, 2.09]]}, {"site": "As1", "mean": -1.93, "tensor": [[-1.84, 0, 0.14], [0, -1.93, 0], [0.06, 0, -2.04]]}, {"site": "As2", "mean": -1.93, "tensor": [[-1.82, 0.04, -0.06], [-0.04, -2.06, -0.04], [-0.01, 0.03, -1.93]]}, {"site": "P", "mean": -2.3, "tensor": [[-2.38, 0, 0.12], [0, -2.27, 0], [0.22, 0, -2.25]]}]}, "ground_state": {"method": "r²SCAN", "program": "dft", "energy_above_hull_meV_per_atom": 2, "magnetic_order": "none"}, "run_times": {"this_property": ["HSE06 single point (8 atoms, 3×3×3 k-mesh): 22 s on 16 vCPUs (Intel Xeon).", "HSE06 DFPT permittivity and Born charges with their ground state (8 atoms, 3×3×3 k-mesh, 4×4×4 k-mesh for the field's response in a reduced basis, 2×2×2 k-mesh for the exact exchange in that response): 17 min on 32 vCPUs (Intel Xeon).", "Together these used 9.3 vCPU-hours."]}}